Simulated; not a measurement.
{"fragment": "CH3CCHCCH", "formula": "C5H5", "face": "CoAl(110)", "about": "Part of a network of reactions for the thermal atomic layer deposition of CoAl on itself. The slab was cut from the crystal at rev-vdW-DF2's lattice (a = 2.839 Å), and is 6.2 Å thick, with its lowest 50% of atoms held and Al and Co outermost. It's the face that NiAl and RhAl have lowest in rev-vdW-DF2, and its surface energy is 5% above that of CoAl's own lowest, (210), at the middle of the film's range of chemical potentials. In rev-vdW-DF2's tests of this slab with Cl, CO and an adatom, a finer k-mesh than the energies' moved an energy of adsorption by up to 0.02 eV (0.8%), a wider cell (where the site was the same) by 0.006 eV (0.3%), and more held layers by 0.04 eV (1.9%), where the percentages are of those energies' mean size. The clean slab has no moment in rev-vdW-DF2, but r²SCAN+rVV10 has a magnetic state that is 41 meV an atom lower, which isn't used.", "method": "Plane-wave PAW DFT. rev-vdW-DF2 made the structures and vibrations, from starts that learned potentials proposed, and r²SCAN+rVV10, optB88-vdW and RPBE are single points on those structures. optB88-vdW is close kin to rev-vdW-DF2, so their agreement shows little, and RPBE has no dispersion, so it binds large fragments too weakly. A star marks what is adsorbed. Each fragment is alone in its cell on a clean face, where a film that grows is crowded and rough. Energies are electronic, with no zero-point energy unless they say so. The slab is Al32Co32, with its lowest 32 atoms held, in a cell of 0.91 nm² by 22.5 Å, with a dipole correction. Its k-mesh is 2×2 shifted for structures and 3×3 shifted for energies, which are extrapolated from a Gaussian smearing of 0.2 eV. Each energy had a search for lower electronic states. rev-vdW-DF2's also tested for a magnet, and the other methods have spin only where it found one. Free molecules and solids were relaxed in rev-vdW-DF2 too, in cells and meshes of their own, and each method has one cutoff for them and the slab. Atoms count as bonded within 1.22 times the sum of their covalent radii plus 0.1 Å, and hollows of different stacking aren't told apart. Wavenumbers are with the slab held still, so by the reduced mass the stretch of a bond to one of its atoms is too low, by up to about half where that atom is much the lighter.", "search": "The learned potential PET-MAD relaxed 112 starts, which were made by docking it at random sites. It then tried 96 changes to the lowest. Another learned potential relaxed 144 more starts. DFT relaxed 3 of the proposed structures.", "known_errors": ["Against 9 binding energies of H, O and small molecules on Ru, Rh and Ir, derived from measurements, the mean absolute error was 0.33 eV (29% of the mean size) in rev-vdW-DF2, 0.49 (43%) in r²SCAN+rVV10, 0.33 (29%) in optB88-vdW and 0.29 (25%) in RPBE. In rev-vdW-DF2, all of them were too strong. RPBE's error is mostly that of NH₃ and two alkanes, which it binds too weakly or not at all. In rev-vdW-DF2, 7 differences between them of over 0.2 eV (0.61 on average) were 25% off, and 100% had the right sign. So rev-vdW-DF2 missed our pass mark (0.2 eV and 25%, with differences under 50% off and 85% right in sign). Trends between faces are barely tested. No measured case had a halogen, a precursor or a large ligand, or was on Mo or a compound.", "A random 75 early fragments were searched again, about three times as hard and from another seed. In rev-vdW-DF2 that found a state over 0.1 eV lower (3% of a mean formation energy) in 6 of them, by at most 0.8 eV. The larger ones among them had had about 50 to 65 starts on PET-MAD, where later ones have 112."], "first_starts_that_became_something_else_on_PET-MAD": {"CH3CCCCH* + H*": 1, "CH3CCHCHC*": 1, "CH3C(CH)CHC*": 1}, "formation_energy_eV": {"reaction": "5 CH4(g) → CH3CCHCCH* + 7.5 H2(g)", "rev-vdW-DF2": 4.53, "r²SCAN+rVV10": 4.89, "optB88-vdW": 4.61, "RPBE": 6.19, "range": "1.66 eV, 33% of their mean size (0.36 eV without RPBE)", "signs": "agree"}, "in_rev-vdW-DF2": {"bonded": "C to 1 Al and 2 Co (×2); C to 1 Al; C to 1 Al and 1 Co", "bonds_to_the_slab_Å": {"C1–Co(s)": [2.0, 2.08], "C1–Al(s)": [2.14], "C3–Co(s)": [1.91, 2.25], "C3–Al(s)": [2.07], "C4–Al(s)": [2.46], "C6–Co(s)": [1.98], "C6–Al(s)": [2.44]}, "own_bonds_Å": {"C1–C3": 1.38, "C3–C4": 1.45, "C4–C6": 1.39, "C6–C7": 1.52}, "bader_charge_e": -1.64, "bader_charges_e": {"C1": -0.66, "C3": -0.65, "C4": -0.08, "C6": -0.39, "C7": 0.03}, "work_function_eV": {"clean": 5.0, "with_it": 4.34}, "d_band_centre_of_the_bonded_atoms_when_clean_eV": -0.72, "largest_move_of_a_slab_atom_Å": 0.27, "wavenumbers_cm-1": "65 111 163 222 246 283 341 373 396 477 541 558 739 770 932 972 990 1014 1078 1218 1336 1362 1407 1429 1435 2910 2975 2984 2989 2994", "poses_and_their_eV_above_it_on_the_structures_mesh": [["C to 1 Al and 2 Co (×2); C to 1 Al; C to 1 Al and 1 Co", 0.0], ["C to 2 Al and 1 Co (×2); C to 1 Co; C to 1 Al and 1 Co", 0.22], ["C to 1 Al and 2 Co; C to 2 Al and 1 Co; C to 1 Al; C to 1 Al and 1 Co", 0.38]], "structure_Å": "C1 0.00 0.00 1.37; H2 -0.50 0.33 2.30; C3 0.88 -1.06 1.29; C4 1.65 -1.92 2.16; H5 1.71 -1.63 3.22; C6 2.38 -3.02 1.71; C7 3.07 -3.80 2.81; H8 2.83 -3.40 3.81; H9 2.77 -4.86 2.78; H10 4.17 -3.79 2.69; Al(s) -1.29 0.94 -0.04; Co(s) 1.20 0.72 -0.06; Co(s) -0.32 -1.36 -0.17; Al(s) 2.28 -1.49 -0.18; Co(s) 2.89 -3.75 -0.05"}, "run_times": ["a search for a fragment's poses with the learned potential PET-MAD (74 atoms): 520 s on 16 vCPUs (AMD EPYC).", "relaxations with a learned potential, and not DFT (74 atoms): 28 s on one shared H100.", "rev-vdW-DF2 relaxation of a slab, 4 runs (64 to 74 atoms): 17 to 139 s each on 16 vCPUs (AMD EPYC).", "rev-vdW-DF2 single point on a slab, with a search for lower electronic states, 3 runs (64 to 74 atoms): 11 to 394 s each on 16 vCPUs (AMD EPYC).", "r²SCAN+rVV10 single point on a slab, with a search for lower electronic states, 2 runs (64 to 74 atoms): 62 to 111 s each on 16 vCPUs (AMD EPYC, Intel Xeon).", "optB88-vdW single point on a slab, with a search for lower electronic states, 2 runs (64 to 74 atoms): 23 to 41 s each on 16 vCPUs (AMD EPYC).", "RPBE single point on a slab, with a search for lower electronic states, 2 runs (64 to 74 atoms): 15 to 48 s each on 16 vCPUs (AMD EPYC, Intel Xeon).", "rev-vdW-DF2 force constants of an adsorbate by finite differences in the DFT code, 2 runs (74 atoms): 249 to 446 s each on 16 vCPUs (AMD EPYC)."]}